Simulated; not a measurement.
{"formula": "Zn2TeSe", "space_group": "Cm", "property": "point defect", "of": {"defect": "Al on Zn's site", "site": ["Zn", "2a", 0, 0, 0]}, "method": {"name": "HSE06 supercell at one k-point, with the atoms held where r²SCAN+rVV10 left them after a search in PBEsol, and corrected for its size", "program": "VASP 6.6.1, with our DFT code for the band gap and the permittivities, and pydefect 0.10.1 for the correction", "known_error": "Twenty donors' levels were 0.13 eV from measured ones on average, but the eight deeper than 0.1 eV were 0.3 off and the worst 1.2."}, "notes": ["Charges from +1 to −1 were calculated, in a supercell of 48 atoms whose images lie 11.0 Å apart. There, at one mean-value k-point, away from Γ, VASP relaxed 15 defect structures with PBEsol, and then, with r²SCAN+rVV10, the best at each charge that the defect held. A relaxation stops, often at its first step in the second functional, once it is predicted to gain under 4 meV more in the first or 8 meV in the second, and that gain is counted. One that runs out of steps may have up to 50 meV left. The size correction (after Kumagai and Oba) uses a static permittivity of 9.9 to 10.1 by axis. Of three sites it is on the one that is lowest at a charge of +1, by 0.01 and 0.05 eV in PBEsol. Its other charges were started only there, and on another site its levels may differ. Of the four sites that Zn has, only three were calculated.", "Only the nearest neighbours are listed, so longer bonds may be left out.", "A shallow level's depth isn't the hybrid's own, since the model takes its mass and permittivity from the study in r²SCAN.", "The remaining notes are on the crystal's structure and ground state.", "The gap in r²SCAN+rVV10 is typically 20 to 30% too narrow, by our tests.", "With spin–orbit coupling a gap in r²SCAN+rVV10 is usually too narrow, so it needn't be nearer the real one than the gap without."], "caution": "Some of these results are doubtful; see the notes after them.", "values": {"host_band_gap_eV": 2.1, "stable_charges": [1, 0], "transition_levels": [{"charges": "+1/0", "above_valence_band_eV": 2.09, "below_conduction_band_eV": 0.02, "kind": "shallow donor"}]}, "structure": {"cell": {"a": 13.736, "b": 4.154, "c": 7.17, "beta": 100.22}, "sites": [["Zn", "2a", 0, 0, 0], ["Zn", "2a", 0.2363, 0, 0.7482], ["Zn", "2a", 0.4827, 0, 0.4668], ["Zn", "2a", 0.7463, 0, 0.2215], ["Te", "2a", 0.4301, 0, 0.8009], ["Te", "2a", 0.6761, 0, 0.54], ["Se", "2a", 0.1819, 0, 0.0543], ["Se", "2a", 0.9276, 0, 0.2906]], "relaxed_in": "r²SCAN+rVV10", "starting_structure": "a calculated one from the Alexandria database"}, "ground_state": {"method": "r²SCAN+rVV10", "program": "our DFT code", "energy_above_hull_meV_per_atom": 18, "magnetic_order": "none"}, "notes_on_the_results": {"notes": ["VASP then ran HSE06 on two of the defect's structures and on the perfect cell, with the atoms held. Those are the states that were stable in r²SCAN or might become so, and the hybrid hasn't tested any other charge. The valence-band top is the perfect cell's highest level, moved by r²SCAN's step from its k-point to the true top, and the gap of 2.1 eV is HSE06's by our DFT code. These values leave out spin–orbit coupling, which narrows the ground state's gap by 0.17 eV.", "As the Fermi level rises through the gap, the defect's charge goes from +1 to 0. (+1/0) is shallow: no deeper state of its electron was found, and a hydrogen-like model with a calculated band mass of 0.13 free-electron masses binds it by roughly 0.018 eV. No negative state was found to be stable in the gap.", "Counting from the valence-band top, the study from r²SCAN+rVV10's energies, in the same gap, has (+1/0) shallow, about 0.018 eV from the conduction-band bottom by a hydrogen-like model.", "At a charge of +1, it has 2 Se at 2.42 Å and 2 Te at 2.60 Å, where Zn had 2 Se at 2.46 Å and 2 Te at 2.60 Å.", "In HSE06 some of the charge is in a band at a charge of 0, so that state is left out.", "These further numbers aren't settled. A state at a charge of 0 isn't counted, since some of the charge is in a band. If it is counted, then by HSE06's own states, at +1 and 0, (+1/0) lies 0.56 eV inside the conduction band. The energy of so spread an electron depends on the cell. At its one k-point, the perfect crystal's lowest empty level lies 0.94 eV above the conduction-band bottom, and the electron gains up to 0.11 eV by exchange with itself.", "Another form of this crystal is 4 meV per atom lower, so this one may be unstable to a distortion that this supercell can't hold."]}, "run_times": {"this_property": ["Our DFT code, r²SCAN single point, 2 runs (8 atoms): 9 s (60 k-points) and 20 s (192 k-points) on 4 vCPUs (AMD EPYC).", "Our DFT code, r²SCAN single point with band energies, 4 runs (8 atoms): from 11 s (60 k-points, bands at 15 k-points) to 27 s (60 k-points, bands at 108 k-points) on 4 vCPUs (AMD EPYC), summing to 63 s.", "Our DFT code, HSE06 single point with band energies (8 atoms, 64 k-points, bands at 1 k-point): 72 s on 16 vCPUs (AMD EPYC).", "Our DFT code, r²SCAN DFPT Γ-point phonons, permittivity and Born charges with their ground state (8 atoms, 80 k-points, 480-point k-mesh for the density and further k-points of its own for the field's response): 2.2 min on 16 vCPUs (AMD EPYC).", "pydefect, finite-size charge corrections, 18 runs: 2 to 3 s each on 4 vCPUs, summing to 39 s.", "Its runs, timed or not, include those on the perfect crystal, and the semilocal search for the defect's structures."]}}